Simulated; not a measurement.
{"formula": "NaNpSe2", "space_group": "R-3m", "property": "orbital make-up of the electronic states", "method": {"name": "r²SCAN+rVV10, with Löwdin's projections of the states", "program": "our DFT code", "known_error": "In our tests on 61 crystals, our DFT code and VASP agreed within 0.05 eV on a centre and 1 point on a share nine times in ten, but another choice of orbitals often changes a share by 10 to 60% of itself, and typically moves a centre by 0.1 eV, or by 0.3 for an early metal's d and 0.7 for a metal's p."}, "notes": ["Our DFT code projects the states on free atoms' orbitals, made orthogonal by Löwdin's method, and our own script averages over energy, so counts and shares are approximate.", "A shell's centre is the mean energy of the middle 80% of its filled states, over all its element's atoms, and its marks are the means around their 10% and 90% points. Its count includes its share of the bonds, so a formally empty shell has one too.", "Energies are from the valence-band top, and states are counted down to −12 eV, or −17 for Np 6d and Se 4p. A shell may have gaps between its marks, so its centre is a mean and needn't be a level. Weight in a distant band can pull a mark far out, and the centre too.", "In reality the 5f states of Np are much changed by spin–orbit coupling and by correlation, which are left out, so their figures are only a rough guide.", "The shares of the highest filled and the lowest empty state are means over any states that are degenerate with them. Those within 0.3 eV can differ, since a flatter band nearby can outweigh that state.", "The rest of the states lies in shells that aren't named, such as most elements' outer s, or in no orbital, as between the atoms. Most metals' empty p shells aren't projected on, so their neighbours' counts and shares take in part of that weight.", "The d shell of Np is wide enough to take in part of the neighbours' states, so its weight in the filled states can be too high.", "These states are calculated without spin–orbit coupling, which would split Se 4p, and could mix or swap the make-up of the band edges.", "The remaining notes are on the crystal's structure and ground state.", "A partly filled 5f shell has several states in r²SCAN, and a calculation can end in one that is up to 0.1 eV per atom above the lowest, with another gap and another ranking of the magnetic orders.", "The ground state's moments on neptunium are the spins alone, without the orbital moments that spin–orbit coupling brings. The real moments on neptunium, and their order, may be quite different, or they may vanish.", "r²SCAN puts the filled 5f levels of neptunium too high and the empty ones too low, so the real gap may be much wider than r²SCAN's.", "The ground state's two gaps alone don't show whether spin–orbit coupling has inverted the bands.", "With spin–orbit coupling a gap in r²SCAN+rVV10 is usually too narrow, unless the bands are inverted, so it needn't be nearer the real one than the gap without.", "r²SCAN+rVV10 can choose the wrong magnetic order, or give one to a crystal that really has none."], "caution": "The crystal's structure or ground state is in some doubt; see the notes after the results.", "values": {"filled_shells": {"Np 6d": {"electrons_per_atom": 1.9, "centre_eV": null, "lower_mark_eV": null, "upper_mark_eV": -2.3}, "Np 5f": {"electrons_per_atom": 4.2, "centre_eV": -0.78, "lower_mark_eV": -2.0, "upper_mark_eV": -0.4}, "Se 4p": {"electrons_per_atom": 4.7, "centre_eV": -3.05, "lower_mark_eV": -4.2, "upper_mark_eV": -2.2}}, "shares_within_0.3_eV_of_the_valence_band_top_percent": {"Np 5f": 77, "Se 4p": 18, "Np 6d": 3, "the rest": 1}, "shares_within_0.3_eV_of_the_conduction_band_bottom_percent": {"Np 6d": 66, "Np 5f": 16, "Se 4p": 9, "the rest": 9}, "shares_of_the_highest_filled_state_percent": {"Np 5f": 72, "Se 4p": 28, "the rest": 1}, "shares_of_the_lowest_empty_state_percent": {"Np 6d": 82, "Se 4p": 9, "the rest": 9}, "other_spins_edge_below_the_valence_band_top_eV": 1.85, "other_spins_edge_above_the_conduction_band_bottom_eV": 0.58, "top_and_bottom_have_opposite_spins": false}, "structure": {"cell": {"a": 4.235, "c": 20.599}, "sites": [["Na", "3a", 0, 0, 0], ["Np", "3b", 0, 0, 0.5], ["Se", "6c", 0, 0, 0.2464]], "relaxed_in": "r²SCAN+rVV10", "starting_structure": "a calculated one from the Alexandria database"}, "ground_state": {"method": "r²SCAN+rVV10", "program": "our DFT code", "energy_above_hull_meV_per_atom": 0, "magnetic_order": "ferromagnetic", "kind_of_order_is_decided_in_this_method": false}, "notes_on_the_results": {"notes": ["Part of Np 6d lies far down, among the s bands, which pull its lower mark down to −13.0 eV, and can pull its centre too, which comes out at −4.40 eV, so neither is given as a value.", "The remaining notes are on the crystal's structure and ground state.", "The magnetic order is undecided, since the lowest states are too close to rank with confidence."]}, "run_times": {"this_property": ["Our DFT code, r²SCAN+rVV10 single point with density of states (4 atoms, 405 k-points, 2,048-point k-mesh for the density of states, spin-polarised): 96 s on 16 vCPUs (Intel Xeon)."]}}